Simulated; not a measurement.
{"formula": "Nb12Ga3Sn", "space_group": "Pmmm", "property": "electric field gradients and quadrupole couplings", "method": {"name": "r²SCAN", "program": "dft", "known_error": "In our tests on 74 crystals, 83 quadrupole couplings of various elements lay typically 10% from the measured ones, and within 25% four times in five, though small ones can be far off."}, "notes": ["The gradients are for atoms at rest. Vzz is the tensor's principal value of largest size. A coupling is the size of eQVzz/h, for the isotope's tabulated quadrupole moment Q (Stone, IAEA, INDC(NDS)-0833, 2021). A site's number counts its element's sites in the structure's order.", "Spin–orbit coupling is left out, which can move the gradients at and beside Sn. In our tests it moved some heavy elements' by next to nothing, and Bi's in Bi₂Se₃ by over half."], "caution": "Some of these results are doubtful; see the notes after them.", "structure": {"cell": {"a": 5.193, "b": 5.208, "c": 10.395}, "sites": [["Nb", "2i", 0.2591, 0, 0], ["Nb", "2j", 0.2397, 0, 0.5], ["Nb", "2r", 0, 0.5, 0.1219], ["Nb", "2r", 0, 0.5, 0.3687], ["Nb", "4v", 0.5, 0.2478, 0.2424], ["Ga", "1f", 0.5, 0.5, 0], ["Ga", "2q", 0, 0, 0.2511], ["Sn", "1h", 0.5, 0.5, 0.5]], "relaxed_in": "r²SCAN", "starting_structure": "a calculated one from the Alexandria database"}, "values": {"sites": {"Nb1": {"Vzz_1e21_V_per_m2": 10.0, "asymmetry": 0.08, "isotope": "93Nb", "quadrupole_coupling_size_MHz": 77.4, "highest_NQR_line_MHz": 12.9}, "Nb2": {"Vzz_1e21_V_per_m2": 12.8, "asymmetry": 0.11, "isotope": "93Nb", "quadrupole_coupling_size_MHz": 99.3, "highest_NQR_line_MHz": 16.5}, "Nb3": {"Vzz_1e21_V_per_m2": 15.7, "asymmetry": 0.05, "isotope": "93Nb", "quadrupole_coupling_size_MHz": 121, "highest_NQR_line_MHz": 20.2}, "Nb4": {"Vzz_1e21_V_per_m2": 6.75, "asymmetry": 0.06, "isotope": "93Nb", "quadrupole_coupling_size_MHz": 52.2, "highest_NQR_line_MHz": 8.7}, "Nb5": {"Vzz_1e21_V_per_m2": 9.45, "asymmetry": 0.05, "isotope": "93Nb", "quadrupole_coupling_size_MHz": 73.1, "highest_NQR_line_MHz": 12.2}, "Ga1": {"Vzz_1e21_V_per_m2": -0.99, "asymmetry": 0.25, "Vzz_axis": "along c", "isotope": "69Ga", "quadrupole_coupling_size_MHz": 4.11, "highest_NQR_line_MHz": 2.07}, "Ga2": {"Vzz_1e21_V_per_m2": 0.28, "asymmetry": 0.07, "Vzz_axis": "along c", "isotope": "69Ga", "quadrupole_coupling_size_MHz": 1.14, "highest_NQR_line_MHz": 0.569}, "Sn": {"Vzz_1e21_V_per_m2": 2.53, "asymmetry": 0.69}}}, "ground_state": {"method": "r²SCAN", "program": "dft", "energy_above_hull_meV_per_atom": 40, "magnetic_order": "none"}, "notes_on_the_results": {"notes": ["By Löwdin's projections, Ga1's p orbital along the axis of Vzz holds 0.85 electrons, and the two across it 0.84 each on average; Ga2's p orbital along the axis of Vzz holds 0.84 electrons, and the two across it 0.84 each on average. These counts move charge from anions to cations, so they compare only between sites with like neighbours, and to about 0.03 electron. In our tests an imbalance of under 0.2 electron followed the gradient poorly.", "At Nb1, Nb2, Nb3, Nb4, Nb5 and Sn, a coarser mesh of k-points may change the gradient by up to a quarter, or by 0.04 × 10²¹ V/m² where it is small."]}, "run_times": {"this_property": ["r²SCAN single point with electric field gradients, 2 runs (16 atoms): 17 s (320 k-points) and 43 s (648 k-points) on 16 vCPUs (Intel Xeon).", "r²SCAN single point (16 atoms, 320 k-points): 25 s on 16 vCPUs (Intel Xeon).", "Together these used 23 vCPU-minutes."]}}